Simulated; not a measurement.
{"formula": "MnPS", "space_group": "Pmn2_1", "property": "band gap", "method": {"name": "HSE06, without phonons or spin–orbit coupling", "program": "dft", "known_error": "In our tests HSE06 left no gap in two magnets that are measured to have one of about 1 eV or more."}, "notes": ["The calculation keeps the crystal's symmetry, so it could miss a gap that needs orbitals or charges to order, or atoms to pair.", "The remaining notes are on the crystal's structure and ground state.", "r²SCAN can give a metal moments that are too large, or that the real one lacks, and can choose the wrong order.", "r²SCAN's large moments on Mn made several metals' volumes over 5% too large in our tests."], "caution": "The crystal's structure or ground state is in some doubt; see the notes after the results.", "structure": {"cell": {"a": 3.598, "b": 4.841, "c": 5.994}, "sites": [["Mn", "2a", 0, 0.2552, 0], ["P", "2a", 0, 0.4274, 0.3893], ["S", "2a", 0, 0.0785, 0.6069]], "relaxed_in": "r²SCAN", "starting_structure": "a calculated one from the Alexandria database"}, "values": {"band_gap_eV": 0.0}, "ground_state": {"method": "r²SCAN", "program": "dft", "energy_above_hull_meV_per_atom": 210, "band_gap_eV": 0.0, "magnetic_order": "antiferromagnetic", "kind_of_order_is_decided_in_this_method": false}, "notes_on_the_results": {"notes": ["The remaining notes are on the crystal's structure and ground state.", "The crystal's relaxation moved far from the starting structure.", "The magnetic order is undecided, since the lowest states are too close to rank with confidence."]}, "run_times": {"this_property": ["HSE06 single point with band energies, 2 runs (12 atoms, 72 k-points, bands at 8 k-points, spin-polarised): 63 to 72 s each on 16 vCPUs (AMD EPYC).", "PBEsol+U single point, 2 runs (12 atoms, 18 k-points, spin-polarised): 5 to 7 s each on 4 vCPUs (AMD EPYC).", "PBEsol+U search for the lowest filling of the orbitals (12 atoms, 18 k-points, spin-polarised, light settings): 16 s on 4 vCPUs (AMD EPYC).", "Together these used 38 vCPU-minutes."]}}